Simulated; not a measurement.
{"formula": "FeRhF", "space_group": "P2/m", "property": "relaxed structure and formation energy", "method": {"name": "r²SCAN", "program": "dft", "known_error": "On oxides and halides in our tests, it missed measured formation enthalpies by 0.07 eV per atom and volumes by 1% on average. Its competing phases and elements may have used any of our builds. Put on one zero, their energies agreed within 0.13 meV per atom in nine of ten, but about one magnetic run in fifty ended in another state."}, "notes": ["The hull is built from a list of measured and predicted phases of these elements, in the same method. Most of those were relaxed by a learned potential and then loosely by DFT, which in a few left the potential's cell as it was.", "In our tests the cohesive energies of 22 transition metals missed by 0.4 eV per atom on average, and a compound carries its elements' errors in proportion.", "The states at the Fermi level are averaged over about 0.1 eV.", "A label such as F1 counts that element's sites, in the structure's order.", "The formation energy is relative to ferromagnetic bcc Fe, fcc Rh and F₂ molecules.", "Our list of phases has no other structure of this formula, so none was compared.", "Without a U, r²SCAN can turn an insulating oxide or halide with moments into a metal.", "The calculation leaves out spin–orbit coupling, which is strong on Rh, and can change or remove the moments, and with them the order and any gap.", "r²SCAN can give a metal moments that are too large, or that the real one lacks, and can choose the wrong order."], "caution": "Some of these results are doubtful; see the notes after them.", "values": {"formation_energy_eV_per_atom": -0.863, "energy_above_hull_meV_per_atom": 408, "cohesive_energy_eV_per_atom": 4.52, "band_gap_eV": 0.0, "states_at_fermi_level_per_eV_per_atom": 0.51, "unenhanced_sommerfeld_coefficient_mJ_per_K2_per_mol_of_atoms": 1.19, "density_g_per_cm3": 7.99, "volume_Å3_per_atom": 12.32, "magnetic_order": "antiferromagnetic", "kind_of_order_is_decided_in_this_method": true, "net_moment_μB_per_formula_unit": 0.0, "dimensions_of_bonding": 3, "is_polar": false, "nearest_neighbours_Å": {"Fe–F": 2.04, "Fe–Rh": 2.51}, "neighbours": {"Fe": "3 F (1 at 2.04 and 2 at 2.29 Å), 6 Rh (2 at 2.51, 2 at 2.65 and 2 at 2.82 Å) and 2 Fe at 2.86 Å", "Rh": "6 Fe (2 at 2.51, 2 at 2.65 and 2 at 2.82 Å), 3 F (1 at 2.61 and 2 at 2.73 Å) and 4 Rh (1 at 2.64, 1 at 2.66 and 2 at 2.86 Å)", "F1": "2 Fe at 2.04 Å (180° apart) and 4 Rh at 2.73 Å", "F2": "4 Fe at 2.29 Å and 2 Rh at 2.61 Å"}, "lowest_mixture_of_other_formulas": [{"formula": "FeF3", "space_group": "R-3c", "share_of_atoms": 0.444, "formation_energy_eV_per_atom": -2.621, "structure_is_from": "the Materials Project"}, {"formula": "FeRh", "space_group": "Pm-3m", "share_of_atoms": 0.407, "formation_energy_eV_per_atom": -0.235, "structure_is_from": "the Materials Project"}, {"formula": "FeRh7", "space_group": "Fm-3m", "share_of_atoms": 0.148, "formation_energy_eV_per_atom": -0.065, "structure_is_from": "Alexandria"}], "energy_above_that_mixture_meV_per_atom": 408}, "structure": {"cell": {"a": 4.475, "b": 2.858, "c": 5.813, "beta": 96.24}, "sites": [["Fe", "2m", 0.2605, 0, 0.7337], ["Rh", "2n", 0.2316, 0.5, 0.3771], ["F", "1a", 0, 0, 0], ["F", "1e", 0.5, 0.5, 0]], "relaxed_in": "r²SCAN", "before_relaxation": {"source": "a calculated one from the Open Quantum Materials Database", "space_group": "P2/m", "cell": {"a": 4.487, "b": 2.784, "c": 5.737, "beta": 92.29}, "sites": [["Fe", "2m", 0.2681, 0, 0.7318], ["Rh", "2n", 0.2365, 0.5, 0.3702], ["F", "1a", 0, 0, 0], ["F", "1e", 0.5, 0.5, 0]]}}, "notes_on_the_results": {"notes": ["DFT reaches this structure both by itself and after a learned potential has taken the relaxation's first steps. No distortion of lower symmetry was looked for, except any that an order of spins or orbitals brings, so the crystal may be unstable against one.", "In a separate calculation of its elastic constants at 0 K, a strain lowered the structure's energy, so it came out mechanically unstable. These values are for it undistorted.", "Through its 3 F, Fe shares edges with 1 Fe and 2 Rh, and corners with 5 Fe (Fe–F–Fe 77 to 180°) and 4 Rh. Through its 3 F, Rh shares edges with 2 Fe and 1 Rh, and corners with 4 Fe and 5 Rh (Rh–F–Rh 63 to 180°)."]}, "run_times": {"relaxation_and_ground_state": ["The learned potential PET-OMat, first guess at the structure, which DFT may not use (6 atoms): 11 s on 4 vCPUs (AMD EPYC).", "r²SCAN single point, 11 runs (6 atoms): from 8 s (120 k-points, spin-polarised) to 48 s (576 k-points, light settings) on 4 vCPUs (Intel Xeon), summing to 4.8 min.", "r²SCAN single point, 33 runs (spin-polarised): from 7 s (12 atoms, 300 k-points, light settings) to 32 s (12 atoms, 624 k-points) on 16 vCPUs (Intel Xeon), summing to 9.4 min.", "r²SCAN relaxation, 7 runs (spin-polarised): from 12 s (6 atoms, 504 k-points, 5 steps) to 76 s (12 atoms, 270 k-points, 9 steps) on 16 vCPUs (Intel Xeon), summing to 3.5 min.", "r²SCAN single point with band energies (12 atoms, 624 k-points, bands at 446 k-points, spin-polarised): 36 s on 16 vCPUs (Intel Xeon).", "Together these used 3.9 vCPU-hours."]}}